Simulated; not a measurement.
{"formula": "SrLa2Co", "space_group": "R-3m", "property": "orbital make-up of the electronic states", "method": {"name": "r²SCAN, with Löwdin's projections of the states", "program": "our DFT code", "known_error": "In our tests on 61 crystals, our DFT code and VASP agreed within 0.05 eV on a centre and 1 point on a share nine times in ten, but another choice of orbitals often changes a share by 10 to 60% of itself, and typically moves a centre by 0.1 eV, or by 0.3 for an early metal's d and 0.7 for a metal's p."}, "notes": ["Our DFT code projects the states on free atoms' orbitals, made orthogonal by Löwdin's method, and our own script averages over energy, so counts and shares are approximate.", "A shell's centre is the mean energy of the middle 80% of its filled states, over all its element's atoms, and its marks are the means around their 10% and 90% points. Its count includes its share of the bonds, so a formally empty shell has one too.", "Energies are from the Fermi level, and states are counted down to −12 eV, or −17 for La 5d. A shell may have gaps between its marks, so its centre is a mean and needn't be a level. Weight in a distant band can pull a mark far out, and the centre too.", "Densities of states are of both spins, and are converged to about 5%, except beside narrow peaks and in dips. Those at the Fermi level are averaged over about 0.1 eV, so beside a steep edge they take in its tail.", "The rest of the states lies in shells that aren't named, such as most elements' outer s, or in no orbital, as between the atoms. Most metals' empty p shells aren't projected on, so their neighbours' counts and shares take in part of that weight.", "The empty d shell of Sr is projected on for the shares, and not for the counts.", "The d shells of Sr and La are wide enough to take in part of the neighbours' states, so their weight in the filled states and at the Fermi level can be too high.", "The f shell of La is empty in the free atom, so its count is mixed in from other states, and its weight in the filled states and at the Fermi level depends much on the projection.", "The remaining notes are on the crystal's structure and ground state.", "r²SCAN puts the magnetic metals Cr, Fe and Co too low in energy beside many of their compounds, so one that has been made can seem unstable, most of all where that element is among its competing phases."], "caution": "The crystal's structure or ground state is in some doubt; see the notes after the results.", "values": {"filled_shells": {"La 5d": {"electrons_per_atom": 2.3, "centre_eV": -1.57, "lower_mark_eV": -2.5, "upper_mark_eV": -0.3}, "La 4f": {"electrons_per_atom": 0.2, "centre_eV": -1.37, "lower_mark_eV": -2.2, "upper_mark_eV": -0.3}, "Co 3d": {"electrons_per_atom": 8.0, "centre_eV": -1.55, "lower_mark_eV": -2.1, "upper_mark_eV": -1.1}}, "states_at_the_fermi_level_per_eV_per_atom": 0.77, "mean_states_per_eV_per_atom_in_ranges_from_the_fermi_level": {"−1.5 to 0 eV": 1.26, "−0.3 to 0 eV": 0.69, "0 to 0.3 eV": 1.03, "0 to 1.5 eV": 1.68}, "shares_at_the_fermi_level_percent": {"La 5d": 43, "Sr 4d": 27, "Co 3d": 7, "La 4f": 4, "the rest": 20}, "states_at_the_fermi_level_per_eV_per_atom_of_its_element": {"Sr 4d": 0.82, "La 5d": 0.65, "La 4f": 0.056, "Co 3d": 0.22}}, "structure": {"cell": {"a": 4.111, "c": 30.48}, "sites": [["Sr", "3a", 0, 0, 0], ["La", "6c", 0, 0, 0.2139], ["Co", "3b", 0, 0, 0.5]], "relaxed_in": "r²SCAN", "starting_structure": "a calculated one from the Alexandria database"}, "ground_state": {"method": "r²SCAN", "program": "our DFT code", "energy_above_hull_meV_per_atom": 97, "magnetic_order": "ferromagnetic", "kind_of_order_is_decided_in_this_method": false}, "notes_on_the_results": {"notes": ["Within 1.5 eV of the Fermi level the density of states, per eV and atom and averaged over about 0.1 eV, is highest (3.07) at −1.35 eV. It stays above half of that from −1.88 to −1.12 eV, which reaches beyond those 1.5 eV. Within 1.5 eV of the Fermi level it is lowest (0.66) at −0.15 eV.", "The remaining notes are on the crystal's structure and ground state.", "Another structure of this formula, one from Alexandria in space group R3m, lies 7 meV per atom below the crystal.", "The magnetic order is undecided, since the lowest states are too close to rank with confidence. DFT often gives a metal weak moments that the real one lacks, so this one's may not be real."]}, "run_times": {"this_property": ["Our DFT code, r²SCAN single point with density of states, 2 runs (4 atoms, 10×10×10 k-mesh, 19×19×19 k-mesh for the density of states, spin-polarised): 1.8 to 2.0 min each on 16 vCPUs (Intel Xeon).", "Of these, the runs added for the analysis of the shells (methods run: r²SCAN) used 29 vCPU-minutes.", "Of these, the runs added for the analysis of the Fermi level (methods run: r²SCAN) used 32 vCPU-minutes.", "A calculation may also rest on runs that weren't added for it."]}}